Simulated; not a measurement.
{"formula": "Cs2USe3", "space_group": "Cmcm", "property": "relaxed structure and formation energy", "method": {"name": "r²SCAN+rVV10", "program": "dft", "known_error": "On compounds of Pa to Cm in our tests, with or without rVV10, it missed over 50 measured formation enthalpies by 0.07 to 0.08 eV per atom and 147 volumes by 2.2% on average. Its competing phases and elements may have used any of our builds. Put on one zero, their energies agreed within 0.13 meV per atom in nine of ten, but about one magnetic run in fifty ended in another state."}, "notes": ["A learned potential took the relaxation's first steps, and DFT finished it. No distortion of lower symmetry was looked for, except any that an order of spins or orbitals brings, so the crystal may be unstable against one.", "The values with spin–orbit coupling rest on a further run, with no atom moved and the spins started along c. All the others leave it out. With Pa to Cm we haven't tested the coupling's effect on the formation energy against measurement, and it can differ much between functionals and between programs.", "The hull is built from a list of measured and predicted phases of these elements, in the same method. Most of those were relaxed by a learned potential and then loosely by DFT, which in a few left the potential's cell as it was.", "In our tests the cohesive energies of Th to Cm missed by up to 1 eV per atom.", "A label such as Se1 counts that element's sites, in the structure's order.", "The formation energy is relative to bcc Cs, α-U and trigonal Se.", "A partly filled 5f shell has several states in r²SCAN, and a calculation can end in one that is up to 0.1 eV per atom above the lowest, with another gap and another ranking of the magnetic orders.", "The moments on uranium are the spins alone, without the orbital moment, which opposes the spin and is usually as large or larger. The real moments on uranium, and their order, may be quite different, or they may vanish.", "Uranium has no stable isotope, so this crystal is radioactive.", "With spin–orbit coupling a gap in r²SCAN+rVV10 is usually too narrow, so it needn't be nearer the real one than the gap without.", "r²SCAN+rVV10 can choose the wrong magnetic order, or give one to a crystal that really has none."], "structure": {"cell": {"a": 13.218, "b": 9.654, "c": 7.595}, "sites": [["Cs", "8g", 0.1542, 0.1633, 0.25], ["U", "4c", 0, 0.5835, 0.25], ["Se", "4c", 0, 0.8571, 0.25], ["Se", "8e", 0.3575, 0, 0]], "relaxed_in": "r²SCAN+rVV10", "before_relaxation": {"source": "a calculated one, made by putting other elements into a structure from the Materials Project or the Crystallography Open Database and relaxing it with the learned potential PET-OMat", "space_group": "Cmcm", "cell": {"a": 13.766, "b": 9.711, "c": 7.668}, "sites": [["Cs", "8g", 0.1569, 0.1569, 0.25], ["U", "4c", 0, 0.5828, 0.25], ["Se", "4c", 0, 0.8558, 0.25], ["Se", "8e", 0.3625, 0, 0]]}}, "values": {"formation_energy_eV_per_atom": -1.518, "energy_above_hull_meV_per_atom": 40, "cohesive_energy_eV_per_atom": 4.13, "band_gap_eV": 0.78, "gap_is_direct": true, "least_direct_gap_eV": 0.78, "density_g_per_cm3": 5.08, "volume_Å3_per_atom": 40.38, "magnetic_order": "antiferromagnetic", "kind_of_order_is_decided_in_this_method": true, "net_moment_μB_per_formula_unit": 0.0, "formation_energy_with_spin_orbit_eV_per_atom": -1.522, "band_gap_with_spin_orbit_eV": 0.67, "dimensions_of_bonding": 3, "is_polar": false, "nearest_neighbours_Å": {"U–Se": 2.64, "Cs–Se": 3.59}, "neighbours": {"Cs": "7 Se (5 at 3.59 to 3.77 and 2 at 4.31 Å) and 1 Cs at 4.08 Å [1 more Se at 4.94 Å]", "U": "5 Se (1 at 2.64 and 4 at 2.79 Å) [USe₅ square pyramid]", "Se1": "1 U at 2.64 Å and 6 Cs (2 at 3.59 and 4 at 4.31 Å)", "Se2": "2 U at 2.79 Å (95° apart) and 4 Cs (2 at 3.65 and 2 at 3.77 Å)"}, "lowest_mixture_of_other_formulas": [{"formula": "Cs3USe4", "space_group": "P2/c", "share_of_atoms": 0.667, "formation_energy_eV_per_atom": -1.49, "structure_is_by_analogy": true}, {"formula": "CsUSe2", "space_group": "P6_3/mmc", "share_of_atoms": 0.333, "formation_energy_eV_per_atom": -1.624, "structure_is_from": "Alexandria"}], "energy_above_that_mixture_meV_per_atom": 17}, "notes_on_the_results": {"notes": ["Through its 5 Se, U shares edges with 2 U. That count leaves out Cs.", "The crystal lies 40 meV per atom above another structure of this formula, one built by analogy with a form of K₂UTe₃, in space group C2/m. That structure has a formation energy of −1.557 eV per atom and 36.1 Å³ per atom, and is listed with 12 atoms in its primitive cell. On its own mesh of k-points, that structure's gap is 0.3 eV in r²SCAN+rVV10 (a full calculation may find another magnetic order, and a gap that differs by about 1 eV).", "The relaxed crystal is itself among the listed phases, one from OQMD.", "The band gap is direct, at a point near k = (0.03, 0.64, 0.5). The valence bands are as high at the zone-boundary point k = (0.5, 0.5, 0.5), to within 0.01 eV. The conduction bands are as low at the zone-boundary point k = (1, 0, 0.5), to within 0.01 eV. r²SCAN puts the filled 5f levels of uranium too high and the empty ones too low, so the real gap may be much wider than r²SCAN's. Here k is in the reciprocal axes of the conventional cell."]}, "run_times": {"relaxation_and_ground_state": ["The learned potential PET-OMat, first guess at the structure, which DFT may not use (12 atoms): 7 s on 4 vCPUs (Intel Xeon).", "r²SCAN+rVV10 single point, 5 runs (12 atoms): from 14 s (36 k-points, light settings) to 34 s (36 k-points, spin-polarised, light settings) on 4 vCPUs (Intel Xeon), summing to 2.2 min.", "r²SCAN+rVV10 single point, 8 runs (spin-polarised): from 17 s to 37 s (both of those: 24 atoms, 16 k-points, light settings) on 16 vCPUs (Intel Xeon), summing to 3.3 min.", "r²SCAN+rVV10 relaxation, 3 runs (12 atoms, spin-polarised): from 98 s (105 k-points, 2 steps) to 4.2 min (36 k-points, 8 steps) on 16 vCPUs (Intel Xeon), summing to 7.5 min.", "r²SCAN+rVV10 single point with band energies, 3 runs (12 atoms, spin-polarised): from 31 s (36 k-points, bands at 12 k-points) to 1.7 min (105 k-points, bands at 72 k-points) on 16 vCPUs (Intel Xeon), summing to 3.2 min.", "r²SCAN+rVV10+SOC single point with band energies, 2 runs (12 atoms, 36 k-points): 47 s (with a search for the band edges over many further k-points) and 51 s (bands at 12 k-points) on 16 vCPUs (Intel Xeon).", "Together these used 4.3 vCPU-hours."]}}